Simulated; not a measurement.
{"formula": "RbAgSe4", "space_group": "P2_12_12_1", "property": "point defect", "of": {"defect": "Sb on Se's site", "site": ["Se", "4a", 0.135, 0.3626, 0.8168]}, "method": {"name": "HSE06 supercell at one k-point, with the atoms held where r²SCAN+rVV10 left them after a search in PBEsol, and corrected for its size", "program": "VASP 6.6.1, with our DFT code for the band gap and the permittivities, and pydefect 0.10.1 for the correction"}, "notes": ["Only the nearest neighbours are listed, so longer bonds may be left out.", "The remaining notes are on the crystal's structure and ground state.", "r²SCAN+rVV10 puts Cu's and Ag's filled d levels too high, so such a compound's gap is typically 0.6 to 1.1 eV too narrow, and can close."], "caution": "Some of these results are doubtful; see the notes after them.", "structure": {"cell": {"a": 5.765, "b": 8.852, "c": 13.274}, "sites": [["Rb", "4a", 0.1654, 0.055, 0.3388], ["Ag", "4a", 0.0353, 0.1349, 0.0661], ["Se", "4a", 0.0873, 0.5799, 0.9227], ["Se", "4a", 0.1301, 0.6825, 0.6153], ["Se", "4a", 0.135, 0.3626, 0.8168], ["Se", "4a", 0.1917, 0.8617, 0.1034]], "relaxed_in": "r²SCAN+rVV10", "starting_structure": "a measured one from the Crystallography Open Database"}, "values": {"host_band_gap_eV": 1.95, "stable_charges": [1, 0, -1], "transition_levels": [{"charges": "+1/0", "above_valence_band_eV": 0.58, "below_conduction_band_eV": 1.37}, {"charges": "0/-1", "above_valence_band_eV": 1.17, "below_conduction_band_eV": 0.77}]}, "ground_state": {"method": "r²SCAN+rVV10", "program": "our DFT code", "energy_above_hull_meV_per_atom": 0, "magnetic_order": "none"}, "notes_on_the_results": {"notes": ["Charges from +1 to −1 were calculated, in a supercell of 48 atoms whose images lie 10.6 Å apart. There, at one mean-value k-point, away from Γ, VASP relaxed eleven defect structures with PBEsol, and then, with r²SCAN+rVV10, the best at each charge that the defect held. A relaxation stops, often at its first step in the second functional, once it is predicted to gain under 4 meV more in the first or 8 meV in the second, and that gain is counted. One that runs out of steps may have up to 50 meV left. The size correction (after Kumagai and Oba) uses a static permittivity of 8.6 to 9.8 by axis. Of three sites it is on the one that is lowest at a charge of −1, by 0.29 and 0.68 eV in PBEsol. Its other charges were started only there, and on another site its levels may differ. Of the four sites that Se has, only three were calculated.", "VASP then ran HSE06 on three of the defect's structures and on the perfect cell, with the atoms held. Those are the states that were stable in r²SCAN or might become so, and the hybrid hasn't tested any other charge. The valence-band top is the perfect cell's highest level, moved by r²SCAN's step from its k-point to the true top, and the gap of 1.9 eV is HSE06's by our DFT code.", "As the Fermi level rises through the gap, the defect's charge goes from +1 to 0, then −1. (+1/0) lies 0.58 eV above the valence-band top and 1.37 eV below the conduction-band bottom. (0/−1) lies 1.17 eV above the valence-band top and 0.77 eV below the conduction-band bottom.", "Counting from the valence-band top, the study from r²SCAN+rVV10's energies, in the same gap, has (+1/0) at 0.55 eV; (0/−1) at 1.12 eV.", "At a charge of −1, it has 2 Se at 2.61 Å and 1 Ag at 2.71 Å, where Se had 2 Se at 2.39 Å and 1 Ag at 2.78 Å. At a charge of 0, with one unpaired electron and 47% of the atoms' spin on one Sb, it has 2 Se at 2.56 to 2.61 Å and 1 Ag at 2.77 Å, where Se had 2 Se at 2.39 Å and 1 Ag at 2.78 Å. At a charge of +1, it has 2 Se at 2.50 to 2.60 Å and 1 Ag at 2.76 Å, where Se had 2 Se at 2.39 Å and 1 Ag at 2.78 Å, and lies 0.7 Å off the site."], "on_the_method": {"known_error": "Only two deep acceptors' levels were checked, which were 0.06 and 0.13 eV deeper than measured."}}, "run_times": {"this_property": ["Our DFT code, r²SCAN single point (24 atoms, 16 k-points): 30 s on 4 vCPUs (AMD EPYC).", "Our DFT code, r²SCAN single point (24 atoms, 60 k-points): 22 s on 16 vCPUs (AMD EPYC).", "Our DFT code, r²SCAN single point with band energies, 2 runs (24 atoms, 16 k-points): 21 s (bands at 21 k-points) and 38 s (bands at 43 k-points) on 16 vCPUs (AMD EPYC).", "Our DFT code, r²SCAN single point with band energies, 2 runs (24 atoms): 36 s (16 k-points, bands at 6 k-points) and 49 s (32 k-points, bands at 4 k-points) on 4 vCPUs (AMD EPYC).", "Our DFT code, HSE06 single point with band energies (24 atoms, 16 k-points, bands at 3 k-points): 4.8 min on 32 vCPUs (AMD EPYC).", "Our DFT code, r²SCAN DFPT Γ-point phonons, permittivity and Born charges with their ground state (24 atoms, 36 k-points, further k-points of its own for the field's response): 6.9 min on 16 vCPUs (AMD EPYC).", "pydefect, finite-size charge corrections, 12 runs: 2 s each on 4 vCPUs, summing to 24 s.", "Its runs, timed or not, include those on the perfect crystal, and the semilocal search for the defect's structures."]}}